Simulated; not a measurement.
{"material": "amorphous SiO₂/largely crystalline HfO₂ with an oxide layer of 50% Li and 50% Nb", "family": "dipole layers between amorphous silica and largely crystalline hafnia", "design": {"dopant": "Li", "codopant": "Nb", "share": 50}, "added_cations_1e14_per_cm2": {"Li": 3.63, "Nb": 3.63}, "method": "Learned potentials made this structure. NEP89 quenched the two films, and PET-MAD relaxed them, and then, with every mass set to 25 u, melted the middle of the stack at 5000 K, held it at 3200 K for 4.5 ps, cooled it to 1400 K in 9 ps and then to 100 K, and relaxed it. r²SCAN at 500 eV (PAW, Γ point, dipole correction) then relaxed it for up to 12 steps, towards 0.12 eV/Å. Atoms tagged 0 stayed where the potentials put them, and those tagged 2 moved as one body. The undoped stacks' and crystalline oxides' values were calculated beforehand in the DFT code, with the same PAW files. A threshold shift is the vacuum step of a blank, which is the same stack with a layer of HfO₂, less this stack's.", "check_against_measurements": "This method missed its check: for six elements, differences between mean shifts were 0.32 V off, where 0.25 was allowed and predicting no change gives 0.44. That supports a large change's direction, and not its size. The other quantities are unchecked. No measured shift was compared for Li. No measured shift was compared for Nb.", "limits": "There is no silicon channel, gate metal or fixed charge, and the layer was put at the interface by hand. The potentials have no explicit long-range electrostatics. PET-MAD's energies favour large dipoles more than r²SCAN's do, so it probably exaggerates differences between layers. The slab's free faces can set its gap. The melt's height is fixed by an assumed volume for each oxide, which the added thickness mostly repeats.", "note": "This is one small glass. Its step scatters from glass to glass by 0.6 to 1.2 V, depending on the layer, so only the mean of many is a prediction. A state's shares are as the DFT code divides it among the atoms, and another division would give other shares.", "zero_of_the_shifts": "The blank only adds HfO₂ to HfO₂, which should shift nothing, yet its vacuum step lies 0.26 ± 0.05 V from that of the stack with no layer, for an unknown cause. So the zero of these shifts is unsure by about that much, and those from the blank were mostly more negative than the measured ones.", "threshold_shift_of_all_cells_V": {"mean": -0.575, "standard_error": 0.079, "cells": 125, "mean_from_the_stack_with_no_layer": -0.315}, "r2SCAN": {"vacuum_step_hafnia_less_silica_eV": -1.597, "slab_gap_eV": 3.904, "highest_filled_state_shares": {"O": 0.95, "Si": 0.0, "Hf": 0.03, "Li": 0.01, "Nb": 0.01}, "lowest_empty_state_shares": {"O": 0.33, "Si": 0.0, "Hf": 0.09, "Li": 0.0, "Nb": 0.57}, "threshold_shift_V": 0.307, "largest_force_left_eV_per_angstrom": 0.295, "dopants": {"Li": {"effective_coordination_number": 3.25, "oxygen_bond_angstrom": 1.954, "share_of_its_oxygens_on_Si": 0.09, "share_of_its_oxygens_on_Hf": 0.55}, "Nb": {"effective_coordination_number": 4.48, "oxygen_bond_angstrom": 1.898, "share_of_its_oxygens_on_Si": 0.06, "share_of_its_oxygens_on_Hf": 0.72}}, "Si_O_Si_bridges": 45, "oxygens_on_one_Si": 6, "O_O_bonds": 0}, "structure_from_the_learned_potentials": {"cell_angstrom": [10.5, 10.5, 29.0], "elements": "O Si O Si O O O Si Si Si Si O O O O O O O Si O O O O O O O O Si Si O O O Si Si Si Si O O O O O Si O Si Si O O Si O O O Si Si Si O O Si O O O O O O O O O O Si Si O O Si O O O Hf Hf O O O O Hf Hf O O Hf O O O Hf Hf O Hf O O O O O O Hf Hf Hf O Hf Hf O O O O O O O O O Hf Hf Hf O O O O Hf Hf O O O Hf O O Hf O Hf Hf O Hf O O O O Hf O O O O O O O Li O O O O Nb Li Nb Nb O O Li O Li Nb O O", "tags": "00011100100010000111001100100010110000110000111000011111110011111011111012211122112222122111112111222211121111111112222122222211112121212212222211111111111111111111", "positions_angstrom": [[5.39, 8.342, 5.991], [2.246, 3.444, 6.074], [2.34, 6.485, 8.059], [2.284, 9.604, 12.678], [9.165, 5.229, 10.866], [3.308, 8.368, 12.6], [1.194, 2.421, 5.357], [0.856, 8.887, 6.573], [7.883, 4.508, 10.201], [4.861, 2.137, 6.689], [2.404, 6.354, 6.43], [0.125, 1.775, 7.682], [9.608, 9.42, 10.626], [1.341, 10.381, 6.136], [5.27, 7.155, 8.306], [6.27, 3.005, 6.701], [5.158, 4.375, 8.549], [3.447, 3.732, 10.484], [1.32, 1.32, 11.375], [4.61, 6.368, 11.808], [3.773, 2.955, 5.782], [7.704, 4.504, 8.585], [6.934, 8.124, 14.866], [3.213, 4.52, 13.263], [3.962, 6.274, 6.061], [1.108, 8.76, 8.171], [2.6, 7.693, 10.276], [6.443, 4.4, 7.554], [5.823, 9.786, 6.604], [7.312, 9.922, 6.016], [7.492, 0.463, 10.561], [1.628, 7.661, 5.835], [6.181, 5.978, 12.021], [6.849, 1.847, 11.165], [0.986, 2.712, 8.662], [5.941, 8.342, 9.162], [6.418, 5.698, 6.562], [5.719, 9.681, 8.233], [2.212, 10.458, 11.304], [0.733, 9.065, 12.887], [4.353, 1.982, 8.24], [0.433, 1.247, 6.179], [5.031, 0.62, 6.131], [8.786, 10.09, 6.568], [9.91, 9.807, 12.182], [5.045, 8.538, 10.49], [10.316, 0.765, 15.475], [1.553, 7.498, 9.072], [9.752, 8.802, 6.305], [9.444, 0.815, 5.716], [1.853, 4.984, 5.739], [2.563, 3.987, 11.885], [0.173, 5.189, 10.314], [3.892, 7.703, 11.24], [10.386, 0.879, 12.062], [1.932, 2.52, 12.25], [7.226, 8.553, 13.33], [5.532, 2.278, 10.376], [0.121, 3.906, 9.309], [8.699, 10.322, 8.184], [7.502, 8.416, 9.555], [6.621, 5.424, 10.591], [4.007, 7.098, 15.938], [0.309, 6.651, 9.632], [1.416, 1.744, 9.843], [2.088, 3.343, 7.673], [1.343, 4.98, 11.412], [8.326, 9.831, 9.694], [4.544, 3.129, 9.419], [7.913, 3.028, 10.879], [6.321, 1.826, 12.748], [5.295, 6.881, 6.704], [2.089, 9.478, 18.686], [7.781, 0.618, 23.639], [7.453, 9.368, 21.826], [2.224, 3.341, 18.369], [5.608, 8.292, 16.334], [3.864, 4.216, 19.277], [10.222, 0.623, 23.588], [4.924, 9.374, 21.629], [10.208, 9.601, 17.686], [9.829, 2.07, 19.436], [1.091, 4.118, 22.114], [2.53, 4.117, 23.641], [4.971, 7.622, 23.588], [8.927, 5.868, 23.214], [4.692, 9.675, 17.854], [7.781, 4.118, 23.643], [2.204, 2.368, 21.827], [4.499, 1.053, 16.845], [3.204, 5.39, 15.172], [2.647, 1.248, 16.366], [5.144, 5.833, 19.387], [6.12, 0.542, 19.959], [2.531, 0.617, 23.64], [5.151, 10.057, 15.466], [6.159, 7.775, 20.004], [8.936, 0.178, 19.654], [7.453, 2.369, 21.827], [3.676, 5.867, 23.215], [3.676, 9.366, 23.214], [6.341, 4.119, 22.116], [3.737, 7.266, 19.018], [10.077, 6.08, 19.543], [7.53, 4.071, 17.57], [2.203, 9.368, 21.826], [3.528, 1.693, 18.732], [8.742, 4.793, 19.042], [5.09, 4.608, 15.367], [0.881, 4.101, 19.814], [4.9, 1.986, 14.946], [6.309, 4.102, 19.994], [5.79, 2.502, 17.603], [6.245, 5.712, 17.771], [5.213, 2.442, 19.53], [1.09, 0.618, 22.115], [8.927, 2.368, 23.216], [10.222, 4.123, 23.585], [10.176, 2.375, 21.63], [0.958, 7.675, 20.09], [7.782, 7.618, 23.64], [1.091, 7.618, 22.112], [8.926, 9.368, 23.215], [2.531, 7.616, 23.639], [10.175, 9.377, 21.629], [10.174, 5.877, 21.629], [3.835, 9.11, 19.53], [2.44, 4.354, 16.688], [1.647, 9.05, 15.838], [7.445, 9.293, 19.362], [2.203, 5.866, 21.826], [4.927, 0.418, 13.675], [6.34, 7.618, 22.114], [0.818, 0.628, 20.09], [6.34, 0.617, 22.114], [7.465, 3.184, 15.497], [7.454, 5.867, 21.828], [10.222, 7.623, 23.585], [9.138, 4.704, 16.377], [3.676, 2.367, 23.216], [4.926, 2.374, 21.632], [4.971, 4.122, 23.587], [4.972, 0.62, 23.587], [4.924, 5.877, 21.631], [8.449, 2.358, 18.07], [9.034, 7.952, 19.513], [9.59, 7.52, 15.572], [8.758, 8.919, 16.406], [7.196, 8.912, 17.476], [2.976, 0.128, 13.691], [1.303, 6.123, 14.845], [0.592, 6.404, 17.811], [10.4, 6.035, 16.114], [0.667, 8.098, 14.561], [6.081, 3.454, 14.394], [0.166, 9.381, 19.475], [6.071, 9.571, 12.869], [0.64, 2.076, 17.944], [2.403, 7.851, 17.249], [8.674, 9.324, 13.111], [9.343, 2.237, 16.228], [1.079, 0.118, 16.546], [6.433, 4.754, 13.037], [7.124, 7.224, 12.42]]}, "structure_after_r2SCAN": {"cell_angstrom": [10.5, 10.5, 29.0], "elements": "O Si O Si O O O Si Si Si Si O O O O O O O Si O O O O O O O O Si Si O O O Si Si Si Si O O O O O Si O Si Si O O Si O O O Si Si Si O O Si O O O O O O O O O O Si Si O O Si O O O Hf Hf O O O O Hf Hf O O Hf O O O Hf Hf O Hf O O O O O O Hf Hf Hf O Hf Hf O O O O O O O O O Hf Hf Hf O O O O Hf Hf O O O Hf O O Hf O Hf Hf O Hf O O O O Hf O O O O O O O Li O O O O Nb Li Nb Nb O O Li O Li Nb O O", "tags": "00011100100010000111001100100010110000110000111000011111110011111011111012211122112222122111112111222211121111111112222122222211112121212212222211111111111111111111", "positions_angstrom": [[5.39, 8.342, 5.991], [2.246, 3.444, 6.074], [2.34, 6.485, 8.059], [2.367, 9.677, 12.718], [9.167, 5.211, 10.868], [3.408, 8.451, 12.592], [1.194, 2.421, 5.357], [0.856, 8.887, 6.573], [7.906, 4.452, 10.198], [4.861, 2.137, 6.689], [2.404, 6.354, 6.43], [0.125, 1.775, 7.682], [9.635, 9.35, 10.602], [1.341, 10.381, 6.136], [5.27, 7.155, 8.306], [6.27, 3.005, 6.701], [5.158, 4.375, 8.549], [3.445, 3.68, 10.465], [1.306, 1.327, 11.37], [4.623, 6.395, 11.772], [3.773, 2.955, 5.782], [7.704, 4.504, 8.585], [7.107, 7.858, 14.832], [3.304, 4.469, 13.195], [3.962, 6.274, 6.061], [1.108, 8.76, 8.171], [2.595, 7.718, 10.286], [6.443, 4.4, 7.554], [5.823, 9.786, 6.604], [7.312, 9.922, 6.016], [7.514, 0.409, 10.54], [1.628, 7.661, 5.835], [6.164, 5.913, 12.008], [6.894, 1.8, 11.141], [0.986, 2.712, 8.662], [5.941, 8.342, 9.162], [6.418, 5.698, 6.562], [5.719, 9.681, 8.233], [2.275, 10.523, 11.343], [0.837, 9.058, 12.855], [4.353, 1.982, 8.24], [0.433, 1.247, 6.179], [5.031, 0.62, 6.131], [8.786, 10.09, 6.568], [9.982, 9.729, 12.153], [5.057, 8.574, 10.481], [10.77, 0.914, 15.133], [1.553, 7.498, 9.072], [9.752, 8.802, 6.305], [9.444, 0.815, 5.716], [1.853, 4.984, 5.739], [2.569, 3.972, 11.854], [0.178, 5.19, 10.313], [3.906, 7.738, 11.228], [10.382, 0.818, 12.018], [1.833, 2.566, 12.24], [7.371, 8.37, 13.32], [5.584, 2.285, 10.356], [0.121, 3.906, 9.309], [8.699, 10.322, 8.184], [7.509, 8.381, 9.526], [6.592, 5.272, 10.618], [4.174, 6.987, 15.905], [0.307, 6.65, 9.625], [1.411, 1.731, 9.829], [2.088, 3.343, 7.673], [1.374, 5.005, 11.389], [8.35, 9.786, 9.684], [4.57, 3.114, 9.419], [7.986, 2.963, 10.848], [6.402, 1.724, 12.72], [5.295, 6.881, 6.704], [2.35, 9.535, 18.357], [8.164, 0.692, 23.47], [7.836, 9.442, 21.656], [2.549, 3.117, 18.112], [5.93, 7.987, 16.405], [4.217, 4.184, 18.902], [10.605, 0.697, 23.419], [5.308, 9.448, 21.46], [10.503, 9.728, 17.407], [10.202, 2.144, 19.348], [1.474, 4.192, 21.945], [2.913, 4.191, 23.472], [5.354, 7.696, 23.418], [9.31, 5.942, 23.045], [5.07, 9.527, 17.951], [8.164, 4.192, 23.474], [2.587, 2.442, 21.657], [4.834, 0.838, 16.878], [3.368, 5.329, 15.102], [2.97, 1.409, 16.491], [5.403, 5.874, 19.224], [6.591, 0.638, 19.839], [2.914, 0.691, 23.471], [5.264, 9.791, 15.483], [6.631, 7.75, 19.86], [9.312, 0.272, 19.426], [7.836, 2.443, 21.658], [4.059, 5.941, 23.046], [4.06, 9.44, 23.045], [6.724, 4.193, 21.946], [3.986, 7.306, 19.197], [10.509, 6.334, 19.328], [7.956, 4.321, 17.336], [2.586, 9.442, 21.657], [3.946, 1.551, 18.8], [9.08, 5.644, 18.265], [5.098, 4.316, 15.458], [1.168, 3.982, 19.559], [5.253, 1.736, 14.995], [6.652, 4.27, 19.788], [6.145, 2.237, 17.455], [6.389, 6.053, 17.484], [5.648, 2.491, 19.34], [1.473, 0.692, 21.946], [9.31, 2.442, 23.047], [10.605, 4.197, 23.416], [10.559, 2.449, 21.461], [1.354, 7.837, 19.929], [8.165, 7.692, 23.471], [1.474, 7.692, 21.943], [9.309, 9.442, 23.046], [2.914, 7.69, 23.469], [10.558, 9.451, 21.46], [10.558, 5.951, 21.46], [3.941, 9.178, 19.493], [2.405, 4.325, 16.538], [1.892, 9.117, 15.567], [7.709, 9.381, 19.212], [2.586, 5.94, 21.657], [5.089, 0.208, 13.728], [6.724, 7.692, 21.945], [1.252, 0.69, 19.922], [6.723, 0.691, 21.945], [7.655, 3.396, 15.424], [7.837, 5.941, 21.659], [10.605, 7.697, 23.416], [9.75, 4.327, 16.2], [4.059, 2.441, 23.047], [5.309, 2.448, 21.463], [5.354, 4.196, 23.418], [5.355, 0.694, 23.417], [5.308, 5.951, 21.462], [8.631, 2.901, 18.463], [9.455, 8.144, 19.338], [9.781, 7.265, 15.62], [9.095, 8.799, 16.402], [7.512, 8.972, 17.338], [3.1, 0.202, 13.71], [1.535, 6.174, 14.745], [1.136, 6.564, 17.689], [10.787, 5.889, 16.133], [0.77, 7.98, 14.47], [6.181, 3.34, 14.39], [0.482, 9.517, 19.222], [6.25, 9.417, 12.875], [0.793, 2.032, 17.7], [2.604, 7.908, 16.931], [8.817, 9.146, 13.122], [10.09, 2.498, 15.812], [1.389, 0.203, 16.298], [6.287, 4.728, 13.085], [7.221, 7.082, 12.355]]}, "run_times": ["melt and quench of 2 cells with the learned potential PET-MAD, 64 runs (164 atoms): 2,127 to 5,883 s each on 4 vCPUs (AMD EPYC, Intel Xeon).", "r²SCAN relaxation, 125 runs (164 atoms): 100 to 627 s each on 16 vCPUs (AMD EPYC, Intel Xeon).", "HSE06 single point, 4 runs (164 atoms): 667 to 823 s each on 16 vCPUs (AMD EPYC, Intel Xeon)."]}